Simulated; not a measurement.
{"formula": "Pd8AuZn2", "space_group": "C2/m", "property": "plasma frequency and Fermi velocity", "method": {"name": "r²SCAN", "program": "The DFT code and BoltzTraP2 26.3.1", "known_error": "In our tests on 28 metals, its plasma frequencies missed the measured ones by 13% in the median and were mostly too high, most of all in the magnets Fe and FeSn, at 1.7 and 2.6 times the measured."}, "notes": ["BoltzTraP2 interpolated the bands from 7352 irreducible k-points. The sums over the Fermi surface are at 300 K, without spin–orbit coupling. The plasma frequency is Drude's, unscreened. All electrons are taken to have one mean free path λ, which isn't calculated. Correlations that make electrons heavier are left out."], "structure": {"cell": {"a": 13.821, "b": 3.958, "c": 6.288, "beta": 108.24}, "sites": [["Pd", "4i", 0.1, 0, 0.4655], ["Pd", "4i", 0.1822, 0, 0.9177], ["Pd", "4i", 0.3536, 0, 0.7939], ["Pd", "4i", 0.4531, 0, 0.2737], ["Au", "2a", 0, 0, 0], ["Zn", "4i", 0.2756, 0, 0.3527]], "relaxed_in": "r²SCAN", "starting_structure": "a calculated one from the Alexandria database"}, "values": {"plasma_frequency_eV": 4.08, "rms_fermi_velocity_1e5_m_per_s": 3.69, "resistivity_times_mean_free_path_1e-16_ohm_m2": 13.5, "lowest_plasma_frequency_eV": 3.79, "highest_plasma_frequency_eV": 4.38, "resistivity_times_mean_free_path_along_best_axis_1e-16_ohm_m2": 12.1, "resistivity_times_mean_free_path_along_worst_axis_1e-16_ohm_m2": 15.7}, "ground_state": {"method": "r²SCAN", "program": "dft", "energy_above_hull_meV_per_atom": 4, "magnetic_order": "none"}, "notes_on_the_results": {"notes": ["The plasma frequency is 4.38 eV at 31° from [101], 4.04 along b and 3.79 at 11° from [10−1], with a root mean square of 4.08. On their own k-mesh, these sums have 0.69 states per eV and atom at the Fermi level.", "The resistivity times λ is 12.1 × 10⁻¹⁶ Ω m² along b, 13.2 at 27° from the normal to the ab plane and 15.7 at 7° from [10−1], with a harmonic mean of 13.5."]}, "run_times": {"this_property": ["r²SCAN single point with band energies, 18 runs (11 atoms, 300 k-points): from 17 s (bands at 128 k-points) to 41 s (bands at 919 k-points) on 16 vCPUs (AMD EPYC), summing to 8.9 min.", "BoltzTraP2, band interpolation and Boltzmann transport, 4 runs (11 atoms, 8 bands): from 9 s (128 irreducible k-points) to 55 s (2,646 irreducible k-points) on 4 vCPUs (AMD EPYC), summing to 90 s.", "BoltzTraP2, band interpolation and Boltzmann transport (11 atoms, 8 bands, 7,352 irreducible k-points): 2.5 min on 32 vCPUs (AMD EPYC).", "Together these used 3.8 vCPU-hours."]}}